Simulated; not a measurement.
{"title": "On LaF₃(0001), one La atom takes 2 py", "sort": "ligand addition", "process": "A model of a step in thermal atomic layer etching. Materials and reagents are varied systematically, so this pair needn't be a known or workable etch.", "surface": "LaF₃(0001). The reacting atom is one of the top La atoms, chosen for its low coordination. It starts with 9 F as neighbours, of which no F is terminal.", "notation": "Each energy is that of its equation's right side less the left, so it's negative where energy is released. What isn't in square brackets is a gas. py is pyridine.", "series": [{"series": "On fluorides and fluorinated surfaces, a metal atom takes 2 py", "what_changes": "the surface", "here": "LaF₃(0001)"}, {"series": "On LaF₃(0001), one La atom takes 2 of a neutral base", "what_changes": "the ligand", "here": "py"}, {"series": "On LaF₃(0001), one La atom takes one py after another", "what_changes": "their number", "here": 2}], "method": {"slab": "The slab was cut from the crystal, at r²SCAN+rVV10's lattice, as a stoichiometric and nonpolar one whose ending the learned potential PET-MAD chose. Both its sides were relaxed in r²SCAN+rVV10 before its lowest atoms were held. For this record DFT relaxed all but the 24 held atoms of the slab's 108 (La₂₇F₈₁), in a periodic cell of 12.39 by 12.39 Å at 60° (1.33 nm²) that is 30 Å high.", "dft": "Plane-wave PAW DFT in our DFT code, with a cutoff of 570 eV (around which the plane waves fade out), the Γ point alone, Gaussian smearing of 0.02 eV and a dipole correction. Each gas is one molecule in a box, at the same cutoff. Structures were converged on r²SCAN+rVV10's own forces, to 0.03 eV/Å unless a doubt says otherwise, by our optimiser, in which a learned potential only chooses the next point. Each energy is then a single point with a search for lower electronic states, magnetic ones included. The values in HSE06-D3(BJ), rev-vdW-DF2, RPBE and ωB97M-V are such single points on r²SCAN+rVV10's structures, and not those methods' own minima or saddles. RPBE has no dispersion term, so can put a state that dispersion binds, as it does a large adsorbed molecule, far too high.", "search": "Each changed surface was searched with the potential PET-MAD-S 1.6, learned from r²SCAN without spin, with D3(BJ) added, in 144 to 528 relaxations from random starts, short hot dynamics, ligands placed anew and hops of anions. Only forms in which every ligand is whole and bonded to the reacting atom, and no other metal atom has moved by over 1.6 Å, were counted. Those counts include a deeper search, from new starts and with more moves of anions, for the surface with 2 py on its La atom and the surface without its La atom and 3 F. The vacancy was also searched without the limit on moves, which gained 0.1 eV at most. Molecules' shapes and spins were searched with the learned potential OrbMol-v2. DFT relaxed the lowest one or few of each, and its own lowest is given. A lower form may exist.", "crystal": "The bulk crystal is LaF₃ in the space group P-3c1, relaxed in r²SCAN+rVV10, with a 4×4×3 mesh of k-points."}, "known_errors": ["This sort of step hasn't been checked against measurements on surfaces.", "A search with twice the effort and another seed led DFT to a form of one of the changed surfaces over 0.1 eV lower in 11 of 46 repeated cases (by up to 1.33 eV). Those repeats were made without any deeper search. On halides, slabs with 1.5 to 2.1 times the atoms changed 12 cases' energies by 0.076 eV on average (2.1% of their mean size), and by at most 0.22. VASP, on the same structures and where it found the same total moments, changed 26 cases' energies by 0.035 eV on average (1.3% of their mean size), and by at most 0.18. A finer k-mesh changed 24 cases' energies by 0.007 eV on average (0.2% of their mean size), and by at most 0.08.", "With two or more ligands on the atom, one search alone can miss a far lower form. ", "Molecules and crystals passed our check of the changes between like cases, against measured or tabulated enthalpies, which include the vibrations that these energies lack. r²SCAN+rVV10's mean errors, with their shares of the enthalpies' mean size, were 0.17 eV (5%) for 19 sublimations of halides, 0.10 eV (9%) for 13 gaseous dimers and adducts, 0.31 eV (33%) for 9 gas reactions that each exchange two to four F for Cl (half of it from InF₃ alone) and 0.33 eV (35%) for 4 reactions that form gaseous acetylacetonates. In the first two groups its values mostly lie above the enthalpies. On r²SCAN+rVV10's structures the four shares were 4, 8, 50 and 52% in HSE06-D3(BJ); 11, 10, 39 and 46% in rev-vdW-DF2; 43, 42, 41 and 53% in RPBE; 4, 5, 35 and 24% in ωB97M-V.", "Energies are electronic ones, extrapolated to no smearing, with no zero-point, thermal or entropy terms and no spin–orbit coupling. They hold for this slab and coverage, and the slab's size wasn't varied for this case.", "These are differences between minima. No barrier was calculated, nor any decomposition of the ligands, and each gas is the one written molecule, though some would condense or form larger ones."], "values": [{"quantity": "energy to take up the last ligand", "definition": "[the surface with 1 py on its La atom] + pyridine → [the surface with 2 py on its La atom]", "eV": {"r²SCAN+rVV10": 0.04, "HSE06-D3(BJ)": -0.04, "rev-vdW-DF2": 0.08, "RPBE": 1.06, "ωB97M-V": 0.02}, "agreement": "The 4 methods with dispersion disagree on the sign, and span 0.12 eV. RPBE, without dispersion, has the same sign as r²SCAN+rVV10."}, {"quantity": "energy for the atom to leave with its ligands", "definition": "[the surface with 2 py on its La atom] → [the surface without its La atom and 3 F] + LaF₃(py)₂", "eV": {"r²SCAN+rVV10": 5.24, "HSE06-D3(BJ)": 4.93, "rev-vdW-DF2": 4.23, "RPBE": 0.85, "ωB97M-V": 5.43}, "agreement": "The 4 methods with dispersion agree on the sign, and span 1.20 eV, or 23% of r²SCAN+rVV10's value. RPBE, without dispersion, has the same sign as r²SCAN+rVV10."}, {"quantity": "energy for the atom to leave as its plain halide", "definition": "[the starting surface] → [the surface without its La atom and 3 F] + LaF₃", "eV": {"r²SCAN+rVV10": 6.3, "HSE06-D3(BJ)": 5.88, "rev-vdW-DF2": 5.32, "RPBE": 3.04, "ωB97M-V": 6.5}, "agreement": "The 4 methods with dispersion agree on the sign, and span 1.18 eV, or 19% of r²SCAN+rVV10's value. RPBE, without dispersion, has the same sign as r²SCAN+rVV10."}, {"quantity": "energy of the whole removal from this site", "definition": "[the starting surface] + 2 pyridine → [the surface without its La atom and 3 F] + LaF₃(py)₂", "eV": {"r²SCAN+rVV10": 4.34, "HSE06-D3(BJ)": 3.91, "rev-vdW-DF2": 3.47, "RPBE": 1.73, "ωB97M-V": 4.48}, "agreement": "The 4 methods with dispersion agree on the sign, and span 1.01 eV, or 23% of r²SCAN+rVV10's value. RPBE, without dispersion, has the same sign as r²SCAN+rVV10."}, {"quantity": "energy of the whole removal from the bulk crystal", "definition": "[one La atom's share of the bulk crystal] + 2 pyridine → LaF₃(py)₂", "eV": {"r²SCAN+rVV10": 2.6, "HSE06-D3(BJ)": 2.44, "rev-vdW-DF2": 2.08, "RPBE": 1.06, "ωB97M-V": 2.71}, "agreement": "The 4 methods with dispersion agree on the sign, and span 0.63 eV, or 24% of r²SCAN+rVV10's value. RPBE, without dispersion, has the same sign as r²SCAN+rVV10."}], "notes": ["In the search for the surface with 2 py on its La atom, the learned potential met a form 1.08 eV below its own lowest, in which a ligand was no longer bonded to the reacting atom, and which DFT didn't calculate. That form was passed over, so the state may be metastable.", "With 2 py, 2 of the surface's own F have gone to new sites, and that state's energy includes this, on which the methods can differ much."], "states": {"about": "All of these are r²SCAN+rVV10's, unless a key names another method. An atom's number is its place in the cell, and a bonded neighbour is any atom within about 1.3 times the sum of the covalent radii. A slab's gap and edges are those of the whole thin slab at its k-points, surface states and underside included, so they aren't the material's own. Where a molecule has no bound empty level, its LUMO is a state of its box. The dipole is the whole cell's, and is positive where its positive end is on top. Numbers differ from state to state. Positions are those of the reacting atom, its ligands and their bonded neighbours, or of the atoms around a vacancy, with the vacuum along +z.", "each": [{"state": "the starting surface", "formula": "La₂₇F₈₁", "bonded_neighbours_Å": {"La27": "9 F at 2.37 to 2.97"}, "bonds_that_tie_it_to_the_surface_Å": {"La27": [2.37, 2.41, 2.42, 2.43, 2.48, 2.49, 2.51, 2.59, 2.97]}, "bader_charges_e": {"La27": 2.39}, "gap_eV": {"r²SCAN+rVV10": 6.93, "HSE06-D3(BJ)": 9.03}, "band_edges_from_the_vacuum_eV": {"r²SCAN+rVV10": {"highest_filled": -8.97, "lowest_empty": -2.04}, "HSE06-D3(BJ)": {"highest_filled": -10.04, "lowest_empty": -1.01}}, "dipole_e_Å": 0.01, "positions_Å": "La27 4.07 2.27 14.47; F65 6.55 1.16 13.26; F75 4.26 2.13 12.07; F83 3.93 4.47 13.26; F84 1.91 1.52 13.26; F85 4.13 0.00 13.67; F86 2.06 3.58 15.10; F87 6.19 3.58 14.66; F98 5.65 0.96 15.67; F99 2.54 0.83 15.67"}, {"state": "the surface with 1 py on its La atom", "formula": "La₂₇C₅H₅NF₈₁", "other_starts_relaxed_by_dft_lie_higher_by_eV": [0.01, 0.01], "bonded_neighbours_Å": {"La27": "9 F at 2.41 to 3.00, N109 2.71"}, "bonds_that_tie_it_to_the_surface_Å": {"La27": [2.41, 2.42, 2.45, 2.49, 2.49, 2.5, 2.54, 2.68, 3.0]}, "ligands'_bonds_to_metal_atoms_Å": ["py: N109–La27 2.71"], "rise_from_its_starting_place_Å": 0.09, "bader_charges_e": {"La27": 2.38, "N109": -1.3, "sum over the ligands": 0.07}, "gap_eV": {"r²SCAN+rVV10": 4.99, "HSE06-D3(BJ)": 5.8}, "dipole_e_Å": 0.63}, {"state": "the surface with 2 py on its La atom", "formula": "La₂₇C₁₀H₁₀N₂F₈₁", "other_starts_relaxed_by_dft_lie_higher_by_eV": [0.07, 0.13], "bonded_neighbours_Å": {"La27": "8 F at 2.38 to 2.84, N120 2.87, N109 2.91"}, "bonds_that_tie_it_to_the_surface_Å": {"La27": [2.38, 2.4, 2.49, 2.51, 2.52, 2.58, 2.59, 2.84]}, "ligands'_bonds_to_metal_atoms_Å": ["py: N109–La27 2.91", "py: N120–La27 2.87"], "rise_from_its_starting_place_Å": 0.16, "bader_charges_e": {"La27": 2.38, "N109": -1.29, "N120": -1.29, "sum over the ligands": 0.12}, "gap_eV": {"r²SCAN+rVV10": 4.13, "HSE06-D3(BJ)": 5.0}, "band_edges_from_the_vacuum_eV": {"r²SCAN+rVV10": {"highest_filled": -6.44, "lowest_empty": -2.31}, "HSE06-D3(BJ)": {"highest_filled": -6.92, "lowest_empty": -1.91}}, "dipole_e_Å": 0.88, "positions_Å": "La14 2.05 -1.42 14.44; La27 4.22 2.30 14.63; F65 6.35 1.11 15.51; F75 4.02 1.94 12.16; F83 4.27 4.44 13.31; F85 4.09 -0.08 14.51; F86 2.13 3.61 14.89; F87 6.12 3.67 15.17; F98 6.28 1.79 13.16; F99 1.83 1.24 13.52; N109 2.48 1.15 16.67; C110 2.71 -0.09 17.14; C111 1.86 -0.72 18.05; C112 0.76 -0.03 18.52; C113 0.56 1.28 18.10; C114 1.45 1.82 17.18; H115 3.61 -0.60 16.80; H116 2.08 -1.73 18.35; H117 0.07 -0.49 19.22; H118 -0.27 1.88 18.46; H119 1.34 2.86 16.86; N120 4.71 2.65 17.43; C121 5.24 1.63 18.12; C122 5.42 1.66 19.50; C123 5.03 2.79 20.20; C124 4.48 3.85 19.49; C125 4.35 3.74 18.12; H126 5.54 0.75 17.55; H127 5.84 0.80 20.00; H128 5.15 2.84 21.28; H129 4.17 4.76 19.99; H130 3.94 4.55 17.53"}, {"state": "pyridine", "formula": "C₅H₅N", "bader_charges_e": {"N1": -1.24}}, {"state": "the surface without its La atom and 3 F", "formula": "La₂₆F₇₈", "other_starts_relaxed_by_dft_lie_higher_by_eV": [0.05, 0.15], "bonded_neighbours_Å": {"F82": "La15 2.37, La26 2.47, La14 2.67", "F73": "La25 2.37, La26 2.58, La24 2.66", "F81": "La5 2.45, La24 2.46, La22 2.61", "F94": "La7 2.43, La19 2.55, La25 2.61", "F84": "La19 2.33, La22 2.37", "F83": "La7 2.31, La14 2.42", "F95": "La14 2.32, La15 2.37", "La15": "8 F at 2.37 to 2.96"}, "gap_eV": {"r²SCAN+rVV10": 6.39, "HSE06-D3(BJ)": 8.53}, "dipole_e_Å": 0.2, "positions_Å": "La15 0.14 2.26 14.46; F73 4.30 2.24 11.92; F81 4.04 4.77 13.41; F82 2.01 1.29 13.35; F83 4.10 -0.75 15.29; F84 -5.83 3.83 15.07; F94 6.53 1.07 13.49; F95 1.17 0.60 15.81"}, {"state": "LaF₃(py)₂", "formula": "LaC₁₀H₁₀N₂F₃", "other_starts_relaxed_by_dft_lie_higher_by_eV": [0.07], "bonded_neighbours_Å": {"La1": "F2 2.15, F3 2.19, F4 2.19, N5 2.68, N16 2.68"}, "bader_charges_e": {"La1": 2.24, "F2": -0.78, "F3": -0.79, "F4": -0.79, "N5": -1.32, "N16": -1.32}, "homo_lumo_gap_eV": {"r²SCAN+rVV10": 4.75, "HSE06-D3(BJ)": 5.79}, "positions_Å": "La1 11.08 11.36 8.02; F2 11.15 12.14 6.02; F3 9.79 9.61 8.26; F4 12.32 12.45 9.45; N5 9.18 12.39 9.61; C6 7.98 11.81 9.69; C7 6.99 12.27 10.54; C8 7.26 13.37 11.34; C9 8.51 13.97 11.27; C10 9.45 13.44 10.39; H11 7.83 10.94 9.06; H12 6.03 11.77 10.58; H13 6.51 13.76 12.02; H14 8.77 14.82 11.88; H15 10.45 13.85 10.30; N16 12.91 9.49 8.62; C17 12.63 8.19 8.46; C18 13.52 7.19 8.81; C19 14.74 7.55 9.36; C20 15.03 8.89 9.54; C21 14.08 9.83 9.16; H22 11.65 7.97 8.05; H23 13.25 6.15 8.66; H24 15.46 6.79 9.64; H25 15.97 9.22 9.97; H26 14.24 10.90 9.30"}, {"state": "LaF₃", "formula": "LaF₃", "bonded_neighbours_Å": {"La1": "F2 2.10, F3 2.10, F4 2.10"}, "bader_charges_e": {"La1": 2.24, "F4": -0.75}}]}, "run_times": ["r²SCAN+rVV10 relaxation in our DFT code, with the learned potential PET-MAD choosing the steps, 13 runs (104 to 130 atoms): 36 to 458 s each on 16 vCPUs (AMD EPYC, Intel Xeon).", "r²SCAN+rVV10 single point in our DFT code, with a search for lower electronic states, 13 runs (104 to 130 atoms): 54 to 604 s each on 16 vCPUs (AMD EPYC, Intel Xeon).", "search for low forms with the learned potential PET-MAD and D3(BJ), 7 runs (104 to 130 atoms): 1,548 to 4,361 s each on 16 vCPUs (AMD EPYC, Intel Xeon).", "search for low forms with the learned potential PET-MAD and D3(BJ) (108 atoms): 1,878 s on 32 vCPUs (AMD EPYC).", "rev-vdW-DF2 single point in our DFT code, with a search for lower electronic states, 5 runs (104 to 130 atoms): 42 to 130 s each on 16 vCPUs (AMD EPYC, Intel Xeon).", "RPBE single point in our DFT code, with a search for lower electronic states, 5 runs (104 to 130 atoms): 34 to 136 s each on 16 vCPUs (AMD EPYC, Intel Xeon).", "HSE06-D3(BJ) single point in our DFT code, with a search for lower electronic states, 2 runs (104 to 108 atoms): 15 to 16 s each on one H100.", "ωB97M-V single point in our DFT code, with a search for lower electronic states, 3 runs (104 to 108 atoms): 33 to 36 s each on one H200.", "HSE06-D3(BJ) single point in our DFT code, with a search for lower electronic states, 2 runs (119 to 130 atoms): 623 to 783 s each on 16 vCPUs (Intel Xeon).", "ωB97M-V single point in our DFT code, with a search for lower electronic states, 2 runs (119 to 130 atoms): 1,490 to 5,381 s each on 16 vCPUs (AMD EPYC, Intel Xeon).", "search for a molecule's low forms with the learned potential OrbMol-v2, 3 runs (4 to 26 atoms): 17 to 125 s each on 8 vCPUs (AMD EPYC, Intel Xeon).", "r²SCAN+rVV10 relaxation of a molecule in our DFT code, with the learned potential OrbMol-v2 choosing the steps, 4 runs (4 to 26 atoms): 30 to 208 s each on 16 vCPUs (AMD EPYC, Intel Xeon).", "r²SCAN+rVV10 single point of a molecule in our DFT code, with a search for lower electronic states, 2 runs (4 to 11 atoms): 30 to 74 s each on 8 vCPUs (AMD EPYC).", "rev-vdW-DF2 single point of a molecule in our DFT code, with a search for lower electronic states, 2 runs (4 to 11 atoms): 22 to 30 s each on 8 vCPUs (AMD EPYC).", "RPBE single point of a molecule in our DFT code, with a search for lower electronic states, 2 runs (4 to 11 atoms): 13 to 16 s each on 8 vCPUs (AMD EPYC).", "HSE06-D3(BJ) single point of a molecule in our DFT code, with a search for lower electronic states, 2 runs (4 to 11 atoms): 27 to 37 s each on 8 vCPUs (AMD EPYC).", "ωB97M-V single point of a molecule in our DFT code, with a search for lower electronic states, 2 runs (4 to 11 atoms): 84 to 92 s each on 8 vCPUs (AMD EPYC).", "r²SCAN+rVV10 single point of a molecule in our DFT code, with a search for lower electronic states, 2 runs (26 atoms): 96 to 159 s each on 16 vCPUs (AMD EPYC, Intel Xeon).", "rev-vdW-DF2 single point of a molecule in our DFT code, with a search for lower electronic states (26 atoms): 124 s on 16 vCPUs (Intel Xeon).", "RPBE single point of a molecule in our DFT code, with a search for lower electronic states (26 atoms): 30 s on 16 vCPUs (AMD EPYC).", "HSE06-D3(BJ) single point of a molecule in our DFT code, with a search for lower electronic states (26 atoms): 196 s on 16 vCPUs (Intel Xeon).", "a run of our DFT code that needed more memory (26 atoms): 119 s on 16 vCPUs (AMD EPYC).", "ωB97M-V single point of a molecule in our DFT code, with a search for lower electronic states (26 atoms): 453 s on 32 vCPUs (AMD EPYC 9755).", "HSE06-D3(BJ) single point in our DFT code, with a search for lower electronic states (104 atoms): 16 s on one H200.", "r²SCAN+rVV10 single point of the bulk crystal in our DFT code, with a search for lower electronic states (24 atoms): 11 s on 16 vCPUs (AMD EPYC).", "rev-vdW-DF2 single point of the bulk crystal in our DFT code, with a search for lower electronic states (24 atoms): 9 s on 16 vCPUs (AMD EPYC).", "RPBE single point of the bulk crystal in our DFT code, with a search for lower electronic states (24 atoms): 9 s on 16 vCPUs (AMD EPYC).", "HSE06-D3(BJ) single point of the bulk crystal in our DFT code, with a search for lower electronic states (24 atoms): 364 s on 16 vCPUs (AMD EPYC).", "ωB97M-V single point of the bulk crystal in our DFT code, with a search for lower electronic states (24 atoms): 36 s on one H200."]}